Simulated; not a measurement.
{"formula": "Ba3Sc2O5Br2", "space_group": "I4/mmm", "property": "spin–orbit splittings at the band edges", "method": {"name": "r²SCAN with spin–orbit coupling", "program": "dft", "known_error": "In our tests on 11 semiconductors with no atom heavier than tellurium, r²SCAN's split-off energies were typically 5% under the measured ones (in Carrier and Wei, arXiv:cond-mat/0403409), while its gaps are usually too narrow, and its spin splittings have had only one test against measurement (Sakano et al., arXiv:1205.3005)."}, "notes": ["The bands, and so the gap, were made self-consistent with spin–orbit coupling, with no atom moved.", "The crystal has an inversion, which with time reversal keeps every level twofold, so no band's spins are split.", "Coordinates of k are in the reciprocal axes of the conventional cell.", "The remaining notes are on the crystal's structure and ground state.", "The gap in r²SCAN+rVV10 is typically 20 to 30% too narrow, by our tests."], "caution": "The crystal's structure or ground state is in some doubt; see the notes after the results.", "values": {"r²SCAN_gap_without_the_coupling_eV": 4.33, "r²SCAN_gap_with_the_coupling_eV": 4.32, "valence_top_at": "near k = (0.5, 0.5, 0.33)", "conduction_bottom_at": "zone-boundary point k = (0, 0, 1)", "valence_spin_splitting_meV": 0, "valence_spin_splitting_coefficient_α_eV_Å": 0, "conduction_spin_splitting_meV": 0, "conduction_spin_splitting_coefficient_α_eV_Å": 0}, "structure": {"cell": {"a": 4.222, "c": 25.438}, "sites": [["Ba", "2a", 0, 0, 0], ["Ba", "4e", 0, 0, 0.1527], ["Sc", "4e", 0, 0, 0.4228], ["O", "2b", 0, 0, 0.5], ["O", "8g", 0, 0.5, 0.0869], ["Br", "4e", 0, 0, 0.2963]], "relaxed_in": "r²SCAN+rVV10", "starting_structure": "a calculated one, made by putting other elements into a structure from the Materials Project or the Crystallography Open Database and relaxing it with the learned potential PET-OMat"}, "ground_state": {"method": "r²SCAN+rVV10", "program": "dft", "energy_above_hull_meV_per_atom": 0, "magnetic_order": "none"}, "notes_on_the_results": {"notes": ["Without the coupling, neither edge is a threefold level that lies clear of the other bands, so no split-off energy is given.", "The remaining notes are on the crystal's structure and ground state.", "The crystal's strongest bonds, judged by their lengths, formed layers before its relaxation, and now form a three-dimensional network."]}, "run_times": {"this_property": ["r²SCAN single point, 2 runs (12 atoms): 10 s (49 k-points) and 18 s (243 k-points) on 4 vCPUs (Intel Xeon).", "r²SCAN single point with band energies, 2 runs (12 atoms, 49 k-points): 10 s (bands at 11 k-points) and 21 s (bands at 45 k-points) on 4 vCPUs (Intel Xeon).", "r²SCAN+SOC single point with band energies (12 atoms, 49 k-points, with a search for the band edges over many further k-points): 14 s on 16 vCPUs (AMD EPYC).", "Together these used 7.7 vCPU-minutes."]}}